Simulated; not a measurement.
{"formula": "Lu2MgGe2", "space_group": "P4/mbm", "property": "band gap", "method": {"name": "HSE06, without phonons or spin–orbit coupling", "program": "dft", "known_error": "In our tests HSE06 closed several narrow gaps, of up to 0.3 eV, and an optical one of 0.75 eV. A zero can also be false where the real crystal has a lower symmetry."}, "structure": {"cell": {"a": 7.101, "c": 4.137}, "sites": [["Lu", "4g", 0.1773, 0.6773, 0], ["Mg", "2b", 0, 0, 0.5], ["Ge", "4h", 0.3753, 0.8753, 0.5]], "relaxed_in": "r²SCAN", "starting_structure": "a calculated one from the Materials Project"}, "values": {"band_gap_eV": 0.0}, "ground_state": {"method": "r²SCAN", "program": "dft", "energy_above_hull_meV_per_atom": 0, "band_gap_eV": 0.0, "magnetic_order": "none"}, "run_times": {"this_property": ["HSE06 single point with band energies (10 atoms, 64 k-points, bands at 4 k-points): 97 s on 16 vCPUs (AMD EPYC)."]}}